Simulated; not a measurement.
{"formula": "Mg3BiSb", "space_group": "P-1", "property": "electronic permittivity and Born charges", "method": {"name": "HSE06 perturbation theory, with the ions held, on the structure from r²SCAN+rVV10", "program": "dft", "known_error": "In our tests of HSE06 on 19 crystals without moments, the electronic permittivity was typically 2% from the measured one, and at worst 35% too low."}, "notes": ["The indices and the reflectance, at normal incidence, hold well below the gap and above the vibrations, and the polarisability is by Clausius and Mossotti's relation. A single permittivity is a mean over directions, and the single index and the reflectance follow from the mean electronic permittivity. The principal indices are listed lowest first, and the birefringence is their spread.", "Tensors have x along a and y in the plane of a and b, and a Born tensor is that of the atom at its site's listed position, with a row for each direction of the field. An element's sites are numbered in the structure's order.", "The structure's stability wasn't tested in HSE06.", "The remaining notes are on the crystal's structure and ground state.", "The ground state's two gaps alone don't show whether spin–orbit coupling has inverted the bands.", "Without spin–orbit coupling, the gap in r²SCAN+rVV10 of a compound of Pb, Bi or Po can be far wider than the real one, as it is in PbTe and Bi₂Te₃.", "With spin–orbit coupling a gap in r²SCAN+rVV10 is usually too narrow, unless the bands are inverted, so it needn't be nearer the real one than the gap without."], "caution": "Some of these results are doubtful; see the notes after them.", "values": {"electronic_permittivity": 9.49, "refractive_index": 3.08, "principal_refractive_indices": [3.074, 3.082, 3.088], "birefringence": 0.014, "reflectance_below_the_gap": 0.26, "electronic_polarisability_Å3_per_formula_unit": 26.6, "electronic_permittivity_tensor": [[9.53, 0.01, 0], [0.01, 9.48, -0.02], [0, -0.02, 9.46]], "born_charges_e": [{"site": "Mg1", "mean": 2.25, "tensor": [[2.09, 0.01, 0.01], [0.02, 2.8, 0.34], [0, 0.26, 1.87]]}, {"site": "Mg2", "mean": 1.98, "tensor": [[2.03, 0, 0], [-0.01, 1.21, -0.49], [0, 0.02, 2.7]]}, {"site": "Mg3", "mean": 1.48, "tensor": [[1.62, 0.01, 0.01], [-0.01, 1.54, 0.21], [0, -0.18, 1.29]]}, {"site": "Bi", "mean": -2.63, "tensor": [[-1.73, -0.02, -0.01], [-0.02, -3.45, 0.19], [-0.01, 0.42, -2.7]]}, {"site": "Sb", "mean": -3.09, "tensor": [[-4.01, 0, 0], [0.01, -2.1, -0.25], [0, -0.52, -3.15]]}]}, "structure": {"cell": {"a": 4.665, "b": 8.217, "c": 8.301, "alpha": 98.52, "beta": 90, "gamma": 106.22}, "sites": [["Mg", "2i", 0.0633, 0.1175, 0.2058], ["Mg", "2i", 0.1855, 0.3672, 0.5774], ["Mg", "2i", 0.3106, 0.6279, 0.9344], ["Bi", "2i", 0.1276, 0.2456, 0.8872], ["Sb", "2i", 0.3662, 0.7381, 0.6186]], "relaxed_in": "r²SCAN+rVV10", "starting_structure": "a calculated one from the Alexandria database"}, "ground_state": {"method": "r²SCAN+rVV10", "program": "dft", "energy_above_hull_meV_per_atom": 20, "magnetic_order": "none"}, "notes_on_the_results": {"notes": ["Those differ slightly, which adds to the error of any difference between the runs, and can by itself fail a check.", "The field's first k-mesh was too coarse, so HSE06's response is from a finer one.", "Where the gap without exact exchange is narrow or closed, as it is here, HSE06's electronic permittivity can be far off.", "Spin–orbit coupling may invert the bands, and these values, which leave it out, could then be far off.", "The remaining notes are on the crystal's structure and ground state.", "Another structure of this formula, one from the Materials Project in space group P3m1, lies 14 meV per atom below the crystal."]}, "run_times": {"this_property": ["HSE06 single point (10 atoms, 24 k-points): 28 s on 16 vCPUs (Intel Xeon).", "HSE06 DFPT permittivity and Born charges with their ground state (10 atoms, 24 k-points): 14 min on 32 vCPUs (Intel Xeon).", "r²SCAN DFPT permittivity and Born charges with their ground state (10 atoms, 24 k-points): 1.7 min on 16 vCPUs (Intel Xeon).", "r²SCAN DFPT permittivity and Born charges with their ground state (10 atoms, 84 k-points, 500-point k-mesh for the density and further k-points of its own for the field's response): 4.0 min on 16 vCPUs (Intel Xeon).", "HSE06 DFPT permittivity and Born charges with their ground state (10 atoms, 128 k-points, further k-points of its own for the field's response): 31 min on 32 vCPUs (Intel Xeon).", "Together these used 26 vCPU-hours."]}}